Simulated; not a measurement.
{"formula": "ZnIn2Te4", "space_group": "I-42m", "property": "orbital make-up of the electronic states", "method": {"name": "r²SCAN+rVV10, with Löwdin's projections of the states", "program": "our DFT code", "known_error": "In our tests on 61 crystals, our DFT code and VASP agreed within 0.05 eV on a centre and 1 point on a share nine times in ten, but another choice of orbitals often changes a share by 10 to 60% of itself, and typically moves a centre by 0.1 eV, or by 0.3 for an early metal's d and 0.7 for a metal's p."}, "notes": ["Our DFT code projects the states on free atoms' orbitals, made orthogonal by Löwdin's method, and our own script averages over energy, so counts and shares are approximate.", "A shell's centre is the mean energy of the middle 80% of its filled states, over all its element's atoms, and its marks are the means around their 10% and 90% points. Its count includes its share of the bonds, so a formally empty shell has one too.", "In our tests against measurement (in arXiv:1505.05245 and arXiv:2007.11150), r²SCAN put the d states of Zn and Cd 1.6 to 3.2 eV too high.", "Energies are from the valence-band top, and states are counted down to −17 eV. A shell may have gaps between its marks, so its centre is a mean and needn't be a level. Weight in a distant band can pull a mark far out, and the centre too.", "The shares of the highest filled and the lowest empty state are means over any states that are degenerate with them. Those within 0.3 eV can differ, since a flatter band nearby can outweigh that state.", "The rest of the states lies in shells that aren't named, such as most elements' outer s, or in no orbital, as between the atoms. Most metals' empty p shells aren't projected on, so their neighbours' counts and shares take in part of that weight.", "These states are calculated without spin–orbit coupling, which would split In 5p and Te 5p.", "The remaining notes are on the crystal's structure and ground state.", "Without spin–orbit coupling, a narrow gap in r²SCAN+rVV10 of a compound of Sb, Te, Hg or Tl can be too wide as well as too narrow.", "With spin–orbit coupling a gap in r²SCAN+rVV10 is usually too narrow, so it needn't be nearer the real one than the gap without."], "values": {"filled_shells": {"Zn 3d": {"electrons_per_atom": 10.0, "centre_eV": -6.82, "lower_mark_eV": -6.9, "upper_mark_eV": -6.7}, "In 5s": {"electrons_per_atom": 1.1, "centre_eV": -5.97, "lower_mark_eV": -11.2, "upper_mark_eV": -3.6}, "In 5p": {"electrons_per_atom": 1.7, "centre_eV": null, "lower_mark_eV": null, "upper_mark_eV": -1.3}, "Te 5s": {"electrons_per_atom": 1.8, "centre_eV": -10.82, "lower_mark_eV": -11.6, "upper_mark_eV": -7.0}, "Te 5p": {"electrons_per_atom": 4.5, "centre_eV": -2.22, "lower_mark_eV": -5.0, "upper_mark_eV": -0.6}}, "shares_within_0.3_eV_of_the_valence_band_top_percent": {"Te 5p": 91, "In 5p": 4, "Te 5s": 2, "Zn 3d": 1, "the rest": 2}, "shares_within_0.3_eV_of_the_conduction_band_bottom_percent": {"Te 5p": 42, "In 5s": 41, "Te 5s": 5, "In 5p": 5, "the rest": 7}, "shares_of_the_highest_filled_state_percent": {"Te 5p": 95, "In 5p": 2, "Zn 3d": 1, "Te 5s": 1, "the rest": 2}, "shares_of_the_lowest_empty_state_percent": {"In 5s": 45, "Te 5p": 35, "Te 5s": 14, "the rest": 6}}, "structure": {"cell": {"a": 6.195, "c": 12.246}, "sites": [["Zn", "2a", 0, 0, 0], ["In", "4d", 0, 0.5, 0.25], ["Te", "8i", 0.2363, 0.2363, 0.3927]], "relaxed_in": "r²SCAN+rVV10", "starting_structure": "a calculated one from the Alexandria database"}, "ground_state": {"method": "r²SCAN+rVV10", "program": "our DFT code", "energy_above_hull_meV_per_atom": 0, "magnetic_order": "none"}, "notes_on_the_results": {"notes": ["Part of In 5p lies far down, among the s bands, which pull its lower mark down to −11.0 eV, and can pull its centre too, which comes out at −4.39 eV, so neither is given as a value."]}, "run_times": {"this_property": ["Our DFT code, r²SCAN+rVV10 single point with density of states (7 atoms, 5×5×5 k-mesh, 10×10×10 k-mesh for the density of states): 21 s on 16 vCPUs (AMD EPYC)."]}}